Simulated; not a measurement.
{"formula": "SrAgCoF6", "space_group": "P4_2nm", "property": "refractive index and optical absorption", "method": {"name": "r²SCAN+U by independent particles, moved to HSE06's gap, without excitons, local fields, phonons or spin–orbit coupling", "program": "dft", "known_error": "We have no test on magnets, and in our tests on 54 other crystals with direct gaps over 1.2 eV, it missed the refractive index measured below the gap by 3% on average."}, "notes": ["The onsets share the error of HSE06's gap. In our tests on 44 magnetic insulators of 3d metals, HSE06 missed the measured gap, mostly an edge of absorption, by 0.7 eV on average, and was usually too wide.", "The remaining notes are on the crystal's structure and ground state.", "In our tests on five chlorides and bromides, the gap in r²SCAN with a U was up to 1.5 eV too narrow. We have tested no fluoride, whose gap may be several eV too narrow.", "r²SCAN+U can choose the wrong magnetic order, or give one to a crystal that really has none."], "caution": "Some of these results are doubtful; see the notes after them.", "structure": {"cell": {"a": 5.167, "c": 10.469}, "sites": [["Ag", "2a", 0, 0, 0], ["Sr", "2a", 0, 0, 0.329], ["Co", "2a", 0, 0, 0.6636], ["F", "4c", 0.1792, 0.1792, 0.8017], ["F", "4c", 0.1804, 0.1804, 0.5251], ["F", "4c", 0.2435, 0.2435, 0.1664]], "relaxed_in": "r²SCAN+U (U = 2.3 eV on Co)", "starting_structure": "a calculated one from the Alexandria database"}, "values": {"refractive_index_at_long_wavelengths": 1.62, "electronic_permittivity": 2.64, "refractive_index_at_589_nm": 1.74, "refractive_index_at_589_nm_by_polarisation": {"across c": 1.77, "along c": 1.66}, "birefringence_at_long_wavelengths": 0.048, "birefringence_at_589_nm": 0.106, "abbe_number": null, "onset_of_direct_absorption_at_1_per_μm_eV": 2.42, "onset_above_band_gap_eV": 0.01, "onset_of_direct_absorption_at_10_per_μm_eV": 2.82, "direct_absorption_at_589_nm_per_μm": 0, "efficiency_of_an_ideal_solar_cell_0.5_μm_thick_by_direct_absorption_percent": 10.6}, "ground_state": {"method": "r²SCAN+U", "program": "dft", "energy_above_hull_meV_per_atom": 59, "magnetic_order": "antiferromagnetic"}, "notes_on_the_results": {"notes": ["Every transition is moved up by 1.48 eV, which makes the least direct gap 2.42 eV, as in HSE06. That is also its band gap.", "The transition across r²SCAN+U's least direct gap is forbidden or nearly so: its Kane energy 2|p|²/m is under 0.01 eV. No transition at that point up to 3.0 eV higher has a mean Kane energy of 1 eV.", "Up to 9 eV, the mean ε₂, smoothed by 0.1 eV, has 7 peaks, of which the lowest in energy and the most prominent are 1.2 at 2.8 eV, 2.0 at 3.3 eV, 1.3 at 5.7 eV and 2.0 at 8.1 eV.", "The mean index rises by 0.0418 from 656 to 486 nm, for an Abbe number of 17.6, which doesn't count, since the crystal absorbs at or near those wavelengths.", "Sunlight (AM1.5G) offers 7.3 mA/cm² above the band gap of 2.42 eV, of which a film 500 nm thick on a mirror, with no reflection at its front, absorbs 5.5. With only the radiative loss of a perfect absorber with that gap, a film's efficiency would be 10.6%. That is as uncertain as the absorption near the edge.", "The shift exceeds the gap that it corrects, so the strength of the absorption near the edge is uncertain. Where that absorption is strong, the index is uncertain too, even at long wavelengths. In a magnet one shift for all transitions is crude, and those within an ion's own shell, which colour many such crystals, are missing."]}, "run_times": {"this_property": ["HSE06 single point with band energies (36 atoms, 16 k-points, bands at 2 k-points, spin-polarised): 2.0 min on 32 vCPUs (Intel Xeon).", "r²SCAN+U single point with independent-particle optics (36 atoms, 75 k-points, 332 bands, k·p interpolation between the k-points, spin-polarised): 4.3 min on 16 vCPUs (Intel Xeon).", "r²SCAN+U single point with independent-particle optics (36 atoms, 75 k-points, 1 k-point for the optics, 87 empty bands, spin-polarised): 55 s on 16 vCPUs (Intel Xeon).", "Together these used 2.5 vCPU-hours."]}}